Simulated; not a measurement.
{"formula": "Ca3Cu2Al7", "space_group": "R-3m", "property": "vacancy", "of": {"defect": "Al vacancy", "site": ["Al", "18h", 0.1649, 0.8351, 0.2566], "ends_as": "Cu on Al's site beside a vacancy of Cu", "charge": 0}, "method": {"name": "r²SCAN supercell, relaxed in a fixed cell", "program": "dft", "known_error": "In 25 pure metals the vacancy's energy was 0.3 eV from the measured one on average and up to 1.1 eV off; no alloy or metallic compound was checked, and of magnetic compounds only two oxides, whose O vacancies were 0.3 and 0.9 eV too high."}, "notes": ["It is in a supercell of 48 atoms that repeats every 10.7 Å.", "In the compound the chemical potential of Al is at most its element's, and wherever it is lower, the vacancy costs less by as much.", "An element's sites are numbered in the order in which the structure lists them."], "values": {"formation_energy_with_its_atom_put_in_its_element_eV": 1.37, "the_same_with_no_atom_moved_eV": 1.7, "element_as": "fcc Al (space group Fm-3m)", "change_of_net_moment_muB": 0.0}, "structure": {"cell": {"a": 5.556, "c": 25.656}, "sites": [["Ca", "3a", 0, 0, 0], ["Ca", "6c", 0, 0, 0.1431], ["Cu", "6c", 0, 0, 0.3349], ["Al", "3b", 0, 0, 0.5], ["Al", "18h", 0.1649, 0.8351, 0.2566]], "relaxed_in": "r²SCAN", "starting_structure": "a calculated one from the Materials Project"}, "ground_state": {"method": "r²SCAN", "program": "dft", "energy_above_hull_meV_per_atom": 3, "magnetic_order": "none"}, "notes_on_the_results": {"notes": ["Of the sites that DFT relaxed, the cheapest is Al2.", "Relaxing moves the nearest atoms: 2 Cu by 0.01 to 2.43 Å inwards; 5 Al by 0.09 Å inwards on average. One Cu atom moves into the empty site and leaves its own, so the defect is an antisite beside a vacancy of Cu. The distances that shorten by 0.4 Å or more, to under 3.6 Å, are 1 Cu–Cu from 3.21 to 2.63 Å, 2 Ca–Cu from 4.85 to 3.20 Å, 1 Al–Cu from 4.23 to 2.67 Å, 2 Al–Cu from 4.65 to 2.68 Å and 1 Ca–Cu from 5.81 to 3.27 Å.", "A learned potential (PET-OMat) gave DFT its first guesses. It also pushed the atoms around this vacancy to look for other minima, and the lowest that it reached in that way led DFT to the form that counts. Such a search can miss a still lower one. Also relaxed: Al2 from its first guess, 0.28 eV higher (its largest move is Al's 0.09 Å); Al1, 0.33 eV higher (its largest move is Cu's 0.06 Å). That comparison is only on the relaxation's coarser k-points."]}, "run_times": {"this_property": ["The learned potential PET-OMat, relaxations of a supercell with a vacancy (47 atoms, 2 defect positions): 40 s on 16 vCPUs (AMD EPYC).", "r²SCAN relaxation in a fixed cell, 4 runs (3×3×3 k-mesh, 4 steps): from 29 s to 6.6 min (both of those: 47 atoms) on 4 vCPUs, summing to 11 min.", "r²SCAN single point, 10 runs: from 8 s (12 atoms, 108 k-points) to 8.3 min (47 atoms, 3×3×3 k-mesh, spin-polarised) on 4 vCPUs, summing to 20 min.", "r²SCAN single point (47 atoms, 196 k-points): 6 s on one H100 GPU.", "Together these used 2.3 vCPU-hours and 6 s of an H100.", "Its runs, timed or not, include those on the perfect crystal, but not any shared ones behind its element's energy."]}}